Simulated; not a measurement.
{"formula": "Ce2NCl3", "space_group": "Ibam", "property": "phonon spectrum", "method": {"name": "harmonic phonons by finite displacements in r²SCAN+U", "program": "Our DFT code for the forces and phonopy 4.13 for the interpolation, with our own scripts for the force constants and sums", "known_error": "In our tests of r²SCAN, 11 of 136 crystals with a measured structure had an imaginary mode, and in 7 crystals whose lowest mode was at 20i to 73i cm⁻¹, VASP's lay within 9 cm⁻¹ of it."}, "notes": ["The force constants are from frozen waves at 5 distinct wavevectors, on a superlattice that is at least 12 Å across.", "The LO–TO splitting is from Born charges and ε∞ found by perturbation theory in our DFT code with PBEsol+U, on the crystal as relaxed in PBEsol+U, with a U of 4 eV on Ce, so the longitudinal modes and the highest frequency are less sure than the rest.", "The zone's boundary is listed only where a wave doubles the cell.", "The dispersion's lines are in the reciprocal axes of the conventional cell, and run from Γ up to the wave that doubles the primitive cell. A point with * is interpolated, which is least sure for the lowest branches, and can make a real mode imaginary. At ζ = 0 the longitudinal modes have their shift for that direction. A mode with * that lies below the lowest calculated one may be the interpolation's own error.", "A negative frequency is an imaginary one.", "Wavevectors q are in the reciprocal axes of the conventional cell. After ≡ comes the shortest equivalent one.", "The remaining notes are on the crystal's structure and ground state.", "In our tests on UO₂, CeO₂ and CeF₃, the gap in r²SCAN+U was about 1 to 3 eV too narrow (against the measured gaps in Chen and Kaltsoyannis, J. Phys. Chem. C 126, 11426, 2022; Lukens et al., Chemical Science, 2023; and Itoh et al., Journal of Luminescence, 2009).", "r²SCAN+U can choose the wrong magnetic order, or give one to a crystal that really has none."], "caution": "Some of these results are doubtful; see the notes after them.", "values": {"has_imaginary_modes": true, "most_imaginary_frequency_cm-1": -23, "most_imaginary_at": "q = (1/2, 1/2, 0)", "highest_frequency_cm-1": 572, "optical_frequencies_at_gamma_cm-1": [13, 63, 64, 72, 76, 86, 92, 105, 107, 110, 123, 128, 132, 135, 146, 147, 152, 154, 175, 175, 187, 198, 203, 207, 218, 219, 298, 343, 344, 366, 469, 498, 565], "frequencies_at_zone_boundary_cm-1": {"q = (1/2, 1/2, 0)": [-23, 31, 38, 43, 54, 74, 84, 92, 101, 102, 103, 105, 108, 117, 126, 130, 137, 139, 141, 149, 160, 169, 171, 197, 199, 201, 218, 224, 253, 298, 342, 347, 365, 499, 532, 569], "q = (0, 0, 1) ≡ (0, 1, 0)": [-1, 9, 23, 44, 61, 80, 86, 89, 93, 106, 107, 111, 116, 117, 118, 125, 132, 142, 143, 152, 153, 154, 179, 189, 198, 202, 218, 224, 265, 298, 342, 343, 365, 480, 553, 572], "q = (0, 1/2, 1/2)": [38, 38, 70, 70, 80, 80, 89, 89, 100, 100, 110, 110, 115, 115, 122, 122, 131, 131, 142, 142, 174, 174, 192, 192, 207, 207, 215, 215, 238, 238, 373, 373, 477, 477, 529, 529], "q = (1/2, 0, 1/2)": [62, 62, 63, 63, 80, 80, 87, 87, 90, 90, 106, 106, 110, 110, 122, 122, 136, 136, 145, 145, 181, 181, 196, 196, 212, 212, 212, 212, 237, 237, 378, 378, 487, 487, 514, 514]}, "dispersion_cm-1": {"(ζ, 0, 0)": {"ζ = 0": [0, 0, 0, 13, 63, 64, 75, 76, 86, 92, 105, 107, 110, 123, 128, 132, 135, 146, 147, 152, 154, 175, 175, 197, 203, 207, 218, 219, 253, 298, 343, 344, 366, 498, 519, 565], "ζ = 1/2*": [-26, 35, 37, 42, 68, 70, 83, 89, 93, 99, 103, 108, 109, 120, 129, 131, 133, 139, 141, 148, 160, 169, 175, 194, 199, 201, 218, 224, 253, 298, 342, 347, 366, 515, 517, 569], "ζ = 7/12*": [-26, 36, 36, 37, 67, 73, 87, 92, 94, 96, 103, 110, 110, 121, 128, 130, 133, 140, 140, 145, 160, 171, 174, 192, 199, 202, 218, 224, 255, 298, 342, 346, 365, 510, 523, 570], "ζ = 1": [-1, 9, 23, 44, 61, 80, 86, 89, 93, 106, 107, 111, 116, 117, 118, 125, 132, 142, 143, 152, 153, 154, 179, 189, 198, 202, 218, 224, 265, 298, 342, 343, 365, 480, 553, 572]}, "(0, ζ, 0)": {"ζ = 0": [0, 0, 0, 13, 63, 64, 72, 76, 86, 92, 105, 107, 111, 128, 131, 132, 135, 146, 152, 154, 154, 175, 175, 187, 198, 207, 218, 219, 256, 298, 343, 344, 366, 469, 548, 565], "ζ = 1/2*": [-7, 12, 30, 40, 51, 65, 80, 89, 89, 93, 108, 108, 110, 127, 127, 133, 135, 138, 148, 152, 153, 166, 177, 188, 198, 205, 218, 221, 261, 298, 340, 347, 365, 475, 550, 569], "ζ = 7/12*": [-8, 12, 34, 36, 59, 64, 82, 88, 90, 96, 107, 109, 111, 125, 127, 132, 133, 139, 147, 152, 153, 164, 178, 188, 198, 204, 218, 221, 262, 298, 340, 346, 365, 476, 551, 569], "ζ = 1": [-1, 9, 23, 44, 61, 80, 86, 89, 93, 106, 107, 111, 116, 117, 118, 125, 132, 142, 143, 152, 153, 154, 179, 189, 198, 202, 218, 224, 265, 298, 342, 343, 365, 480, 553, 572]}, "(0, 0, ζ)": {"ζ = 0": [0, 0, 0, 63, 64, 72, 75, 76, 86, 92, 105, 107, 110, 123, 132, 135, 139, 146, 147, 152, 154, 175, 175, 187, 198, 203, 207, 218, 219, 298, 344, 366, 469, 489, 498, 565], "ζ = 1/2*": [34, 43, 69, 75, 79, 81, 82, 90, 98, 102, 109, 111, 116, 116, 119, 120, 127, 137, 140, 148, 174, 174, 186, 197, 205, 208, 212, 217, 238, 239, 372, 375, 475, 481, 518, 539], "ζ = 1": [-1, 9, 23, 44, 61, 80, 86, 89, 93, 106, 107, 111, 116, 117, 118, 125, 132, 142, 143, 152, 153, 154, 179, 189, 198, 202, 218, 224, 265, 298, 342, 343, 365, 480, 553, 572]}}, "density_of_states": {"bin_width_cm-1": 40, "percent_of_modes": [4, 13, 22, 18, 11, 12, 2, 2, 2, 4, 1, 2, 4, 3, 1], "percent_imaginary": 0.3}, "mean_frequency_cm-1": null, "zero_point_energy_meV_per_atom": null, "vibrational_entropy_J_per_K_mol_atoms": null, "isochoric_heat_capacity_J_per_K_mol_atoms": null}, "structure": {"cell": {"a": 6.892, "b": 13.721, "c": 6.112}, "sites": [["Ce", "8j", 0.1756, 0.0935, 0], ["N", "4a", 0, 0, 0.25], ["Cl", "4b", 0.5, 0, 0.25], ["Cl", "8j", 0.1851, 0.8021, 0]], "relaxed_in": "r²SCAN+U (U = 1 eV on Ce)", "starting_structure": "a measured one from the Crystallography Open Database"}, "ground_state": {"method": "r²SCAN+U", "program": "our DFT code", "energy_above_hull_meV_per_atom": 0, "magnetic_order": "antiferromagnetic", "kind_of_order_is_decided_in_this_method": false}, "notes_on_the_results": {"notes": ["There are imaginary modes at 2 of the 5 wavevectors that were calculated. The lowest calculated mode is 23i cm⁻¹ at q = (1/2, 1/2, 0). It has 62% of its kinetic energy on Ce and 36% on Cl. Cl moves furthest. So the crystal would probably distort at 0 K, unless zero-point motion prevents it. Heat can make such a structure stable, which harmonic phonons can't show.", "The optical frequencies at Γ are without the shift of the longitudinal modes, which takes none above the highest.", "The sums over the modes don't count as values, since they need every mode to be real. With every imaginary mode, which is 0.3% of all, taken as a real one of the same size, the sums over the zone give a mean frequency of 187 cm⁻¹, a zero-point energy of 34.8 meV per atom, and at 298 K an entropy of 34.8 and a heat capacity of 22.8 J/(K·mol of atoms). The lowest gap in the spectrum runs from 298 to 340 cm⁻¹.", "The forces are those of its calculated antiferromagnetic order at 0 K.", "The remaining notes are on the crystal's structure and ground state.", "The magnetic order is undecided, since the lowest states are too close to rank with confidence.", "The gap depends on the order: in r²SCAN+U and on the same k-points, another state, with a net moment of 1.0 μB per formula unit, has a gap that is 0.13 eV narrower."]}, "run_times": {"this_property": ["Our DFT code, r²SCAN+U single point (12 atoms, 128 k-points, spin-polarised): 5.6 min on 4 vCPUs (AMD EPYC).", "Our DFT code, r²SCAN+U single point, 47 runs (spin-polarised): from 2.6 min (12 atoms, 128 k-points) to 8.9 min (24 atoms, 64 k-points) on 16 vCPUs (AMD EPYC), summing to 4.3 h.", "Our DFT code, PBEsol+U single point, 5 runs (12 atoms, spin-polarised): from 17 s (16 k-points, light settings) to 2.9 min (128 k-points) on 4 vCPUs (AMD EPYC), summing to 6.9 min.", "Our DFT code, PBEsol+U search for the lowest filling of the orbitals, 2 runs (12 atoms, 16 k-points, spin-polarised, light settings): 25 s to 1.8 min each on 4 vCPUs (AMD EPYC).", "Our DFT code, PBEsol+U relaxation (12 atoms, 32 k-points, spin-polarised, 6 steps): 3.4 min on 4 vCPUs (AMD EPYC).", "Our DFT code, PBEsol+U single point with band energies (12 atoms, 128 k-points, bands at 60 k-points, spin-polarised): 47 s on 16 vCPUs (AMD EPYC).", "Our DFT code, PBEsol+U single point with band energies (12 atoms, 128 k-points, bands at 4 k-points, spin-polarised): 1.9 min on 4 vCPUs (AMD EPYC).", "Our DFT code, PBEsol+U DFPT permittivity and Born charges with their ground state (12 atoms, 32 k-points, 64-point k-mesh for the field's response in a reduced basis, 432-point k-mesh for the sum of the electric susceptibility, spin-polarised): 2.9 min on 16 vCPUs (AMD EPYC).", "phonopy, phonon spectrum and thermal properties from given force constants (12 atoms): 13 s on 4 vCPUs (Intel Xeon).", "phonopy, phonon density of states from given force constants (12 atoms): 5 s on 4 vCPUs (Intel Xeon).", "phonopy, phonon dispersion from given force constants (12 atoms): 2 s on 4 vCPUs (AMD EPYC).", "Together these used 71 vCPU-hours."]}}